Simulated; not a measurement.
{"formula": "Sc5MgPt4", "space_group": "P4/mmm", "property": "plasma frequency and Fermi velocity", "method": {"name": "r²SCAN", "program": "The DFT code and BoltzTraP2 26.3.1", "known_error": "In our tests on 28 metals, its plasma frequencies missed the measured ones by 13% in the median and were mostly too high, most of all in the magnets Fe and FeSn, at 1.7 and 2.6 times the measured."}, "notes": ["BoltzTraP2 interpolated the bands from 1810 irreducible k-points. The sums over the Fermi surface are at 300 K, without spin–orbit coupling. The plasma frequency is Drude's, unscreened. All electrons are taken to have one mean free path λ, which isn't calculated. Correlations that make electrons heavier are left out."], "values": {"plasma_frequency_eV": 5.22, "rms_fermi_velocity_1e5_m_per_s": 6.06, "resistivity_times_mean_free_path_1e-16_ohm_m2": 11.5, "lowest_plasma_frequency_eV": 3.13, "highest_plasma_frequency_eV": 6.0, "resistivity_times_mean_free_path_along_best_axis_1e-16_ohm_m2": 8.74, "resistivity_times_mean_free_path_along_worst_axis_1e-16_ohm_m2": 30.3}, "structure": {"cell": {"a": 3.386, "c": 16.197}, "sites": [["Sc", "1a", 0, 0, 0], ["Sc", "2g", 0, 0, 0.1913], ["Sc", "2g", 0, 0, 0.3813], ["Mg", "1d", 0.5, 0.5, 0.5], ["Pt", "2h", 0.5, 0.5, 0.0958], ["Pt", "2h", 0.5, 0.5, 0.2899]], "relaxed_in": "r²SCAN", "starting_structure": "a calculated one from the Alexandria database"}, "ground_state": {"method": "r²SCAN", "program": "dft", "energy_above_hull_meV_per_atom": 66, "magnetic_order": "none"}, "notes_on_the_results": {"notes": ["The plasma frequency is 6.00 eV in the ab plane and 3.13 along c, with a root mean square of 5.22. On their own k-mesh, these sums have 0.53 states per eV and atom at the Fermi level.", "The resistivity times λ is 8.74 × 10⁻¹⁶ Ω m² in the ab plane and 30.3 along c, with a harmonic mean of 11.5."]}, "run_times": {"this_property": ["r²SCAN single point with band energies (10 atoms, 256 k-points, bands at 56 k-points): 20 s on 4 vCPUs (AMD EPYC).", "r²SCAN single point with band energies, 9 runs (10 atoms, 256 k-points): from 10 s (bands at 128 k-points) to 24 s (bands at 905 k-points) on 16 vCPUs (AMD EPYC), summing to 2.3 min.", "BoltzTraP2, band interpolation and Boltzmann transport, 5 runs (10 atoms, 9 bands): from 5 s (56 irreducible k-points) to 34 s (1,810 irreducible k-points) on 4 vCPUs (AMD EPYC), summing to 67 s.", "Together these used 43 vCPU-minutes."]}}